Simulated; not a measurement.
{"formula": "Ba8Bi5Br", "space_group": "I-4", "property": "relaxed structure and formation energy", "method": {"name": "r²SCAN+rVV10", "program": "our DFT code"}, "notes": ["A learned potential took the relaxation's first steps, and DFT finished it. No distortion of lower symmetry was looked for, except any that an order of spins or orbitals brings, so the crystal may be unstable against one.", "The values with spin–orbit coupling rest on a further run, with no atom moved. All the others leave it out. In our tests on six compounds, our DFT code and VASP differed by 0.01 eV per atom on average in the coupling's effect on the formation energy.", "The hull is built from a list of measured and predicted phases of these elements, in the same method. Most of those were relaxed by a learned potential and then loosely by DFT, which in a few left the potential's cell as it was.", "Without spin–orbit coupling, which lowers free atoms of Tl, Pb, Bi and Po, the cohesive energy is too high.", "A label such as Ba1 counts that element's sites, in the structure's order.", "The formation energy is relative to bcc Ba, rhombohedral Bi and solid Br₂.", "Our list of phases has no other structure of this formula, so none was compared.", "Its two gaps alone don't show whether spin–orbit coupling has inverted the bands.", "Without spin–orbit coupling, the gap in r²SCAN+rVV10 of a compound of Pb, Bi or Po can be far wider than the real one, as it is in PbTe and Bi₂Te₃.", "With spin–orbit coupling a gap in r²SCAN+rVV10 is usually too narrow, unless the bands are inverted, so it needn't be nearer the real one than the gap without."], "structure": {"cell": {"a": 10.544, "c": 10.59}, "sites": [["Ba", "8g", 0.073, 0.1749, 0.3015], ["Ba", "8g", 0.0738, 0.3171, 0.9357], ["Bi", "2a", 0, 0, 0], ["Bi", "8g", 0.1285, 0.2484, 0.6202], ["Br", "2c", 0, 0.5, 0.25]], "relaxed_in": "r²SCAN+rVV10", "before_relaxation": {"source": "a calculated one from the Alexandria database", "space_group": "I-4", "cell": {"a": 10.7, "c": 10.784}, "sites": [["Ba", "8g", 0.0706, 0.1772, 0.3032], ["Ba", "8g", 0.0726, 0.3143, 0.932], ["Bi", "2a", 0, 0, 0], ["Bi", "8g", 0.1286, 0.2485, 0.6193], ["Br", "2c", 0, 0.5, 0.25]]}}, "values": {"formation_energy_eV_per_atom": -1.37, "energy_above_hull_meV_per_atom": 5, "cohesive_energy_eV_per_atom": 3.66, "band_gap_eV": 1.03, "gap_is_direct": true, "least_direct_gap_eV": 1.03, "density_g_per_cm3": 6.27, "volume_Å3_per_atom": 42.05, "magnetic_order": "none", "formation_energy_with_spin_orbit_eV_per_atom": -1.355, "band_gap_with_spin_orbit_eV": 0.61, "least_direct_gap_with_spin_orbit_eV": 0.61, "dimensions_of_bonding": 3, "is_polar": false, "nearest_neighbours_Å": {"Ba–Bi": 3.47, "Ba–Br": 3.56}, "neighbours": {"Ba1": "5 Bi at 3.51 to 3.79 Å, 1 Br at 3.56 Å and 3 Ba (1 at 3.99, 1 at 4.00 and 1 at 4.15 Å)", "Ba2": "5 Bi at 3.47 to 3.83 Å, 1 Br at 3.92 Å and 3 Ba (1 at 3.99, 1 at 4.15 and 1 at 4.16 Å)", "Bi1": "8 Ba (4 at 3.50 and 4 at 3.77 Å)", "Bi2": "8 Ba at 3.47 to 3.83 Å", "Br": "8 Ba (4 at 3.56 and 4 at 3.92 Å)"}, "lowest_mixture_of_other_formulas": [{"formula": "Ba5Bi3Br", "space_group": "P6_3/mcm", "share_of_atoms": 0.643, "formation_energy_eV_per_atom": -1.485, "structure_is_from": "our own calculations"}, {"formula": "Ba3Bi2", "space_group": "I-42d", "share_of_atoms": 0.357, "formation_energy_eV_per_atom": -1.177, "structure_is_by_analogy": true}], "energy_above_that_mixture_meV_per_atom": 5}, "notes_on_the_results": {"notes": ["The relaxed crystal is itself among the listed phases, one built by analogy with a form of Ba₈P₅Br.", "No moments survive from a start with parallel spins.", "The band gap is direct, at Γ."], "on_the_method": {"known_error": "On compounds with a large volume per atom in our tests, it missed measured formation enthalpies by 0.06 eV per atom and volumes by 1.7% on average. Its competing phases and elements may have used any of our builds. Put on one zero, their energies agreed within 0.13 meV per atom in nine of ten, but about one magnetic run in fifty ended in another state."}}, "run_times": {"relaxation_and_ground_state": ["The learned potential PET-MAD, first guess at the structure, which DFT may not use (14 atoms): 20 s on 4 vCPUs (Intel Xeon).", "Our DFT code, r²SCAN+rVV10 single point, 2 runs (14 atoms): 15 s (16 k-points) and 40 s (3×3×3 k-mesh, spin-polarised) on 4 vCPUs (Intel Xeon).", "Our DFT code, r²SCAN+rVV10 relaxation, 2 runs (14 atoms): 13 s (4×4×4 k-mesh, 2 steps) and 17 s (32 k-points, 5 steps) on 16 vCPUs (Intel Xeon).", "Our DFT code, r²SCAN+rVV10 single point with band energies (14 atoms, 3×3×3 k-mesh, bands at 27 k-points): 10 s on 16 vCPUs (Intel Xeon).", "Our DFT code, r²SCAN+rVV10 single point with band energies (14 atoms, 3×3×3 k-mesh, bands at 3 k-points): 24 s on 4 vCPUs (Intel Xeon).", "Our DFT code, r²SCAN+rVV10+SOC single point with band energies, 2 runs (14 atoms, 16 k-points): 27 s (with a search for the band edges over many further k-points) and 42 s (bands at 7 k-points) on 16 vCPUs (Intel Xeon).", "Together these used 36 vCPU-minutes."]}}